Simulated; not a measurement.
{"material": "amorphous SiO₂/largely crystalline HfO₂ with an oxide layer of 75% La and 25% Ba", "family": "dipole layers between amorphous silica and largely crystalline hafnia", "design": {"dopant": "La", "codopant": "Ba", "share": 25}, "added_cations_1e14_per_cm2": {"Ba": 1.81, "La": 5.44}, "method": "Learned potentials made this structure. NEP89 quenched the two films, and PET-MAD relaxed them, and then, with every mass set to 25 u, melted the middle of the stack at 5000 K, held it at 3200 K for 4.5 ps, cooled it to 1400 K in 9 ps and then to 100 K, and relaxed it. r²SCAN at 500 eV (PAW, Γ point, dipole correction) then relaxed it for up to 12 steps, towards 0.12 eV/Å. Atoms tagged 0 stayed where the potentials put them, and those tagged 2 moved as one body. The undoped stacks' and crystalline oxides' values were calculated beforehand in the DFT code, with the same PAW files. A threshold shift is the vacuum step of a blank, which is the same stack with a layer of HfO₂, less this stack's.", "check_against_measurements": "This method missed its check: for six elements, differences between mean shifts were 0.32 V off, where 0.25 was allowed and predicting no change gives 0.44. That supports a large change's direction, and not its size. The other quantities are unchecked. No measured shift was compared for Ba.", "limits": "There is no silicon channel, gate metal or fixed charge, and the layer was put at the interface by hand. The potentials have no explicit long-range electrostatics. PET-MAD's energies favour large dipoles more than r²SCAN's do, so it probably exaggerates differences between layers. The slab's free faces can set its gap. The melt's height is fixed by an assumed volume for each oxide, which the added thickness mostly repeats.", "note": "This is one small glass. Its step scatters from glass to glass by 0.6 to 1.2 V, depending on the layer, so only the mean of many is a prediction. A state's shares are as the DFT code divides it among the atoms, and another division would give other shares.", "zero_of_the_shifts": "The blank only adds HfO₂ to HfO₂, which should shift nothing, yet its vacuum step lies 0.26 ± 0.05 V from that of the stack with no layer, for an unknown cause. So the zero of these shifts is unsure by about that much, and those from the blank were mostly more negative than the measured ones.", "threshold_shift_of_all_cells_V": {"mean": -0.888, "standard_error": 0.074, "cells": 128, "mean_from_the_stack_with_no_layer": -0.624}, "r2SCAN": {"vacuum_step_hafnia_less_silica_eV": -0.248, "slab_gap_eV": 3.44, "highest_filled_state_shares": {"O": 0.96, "Si": 0.0, "Hf": 0.04, "La": 0.0, "Ba": 0.0}, "lowest_empty_state_shares": {"O": 0.47, "Si": 0.02, "Hf": 0.03, "La": 0.4, "Ba": 0.09}, "threshold_shift_V": -1.61, "largest_force_left_eV_per_angstrom": 0.105, "dopants": {"Ba": {"effective_coordination_number": 5.3, "oxygen_bond_angstrom": 2.71, "share_of_its_oxygens_on_Si": 0.08, "share_of_its_oxygens_on_Hf": 0.92}, "La": {"effective_coordination_number": 5.3, "oxygen_bond_angstrom": 2.434, "share_of_its_oxygens_on_Si": 0.29, "share_of_its_oxygens_on_Hf": 0.75}}, "Si_O_Si_bridges": 44, "oxygens_on_one_Si": 8, "O_O_bonds": 0}, "structure_from_the_learned_potentials": {"cell_angstrom": [10.5, 10.5, 30.0], "elements": "O O Si O Si O O O O O Si Si O O O O O O O Si O O Si O O O O O Si O O O O Si O Si O Si O O Si O O O Si O O O Si O Si Si Si Si Si O O O O O O O O O Si Si Si Si O Si O Si Hf O O O Hf Hf O O O O O O Hf Hf O O O O O O O O O O O O O O O Hf Hf O O Hf Hf O O Hf Hf O O O Hf O O Hf Hf Hf O Hf O O O O O Hf O O Hf Hf O Hf O O O O Hf Hf O O Hf Hf O La Ba O La O O O La La La O O La Ba O O O O", "tags": "0001001101111000001110110011010100000101011001001011111111001111100000001122122121212221211112212222221121111222212211221121211222112111121211121111111111111111111", "positions_angstrom": [[3.497, 2.172, 6.476], [4.709, 10.22, 8.803], [0.591, 2.062, 8.838], [7.427, 2.561, 9.222], [2.102, 1.363, 6.486], [1.678, 7.81, 5.378], [0.9, 2.174, 10.408], [1.659, 1.925, 12.816], [9.574, 1.588, 8.494], [8.26, 0.7, 10.892], [7.055, 3.964, 9.849], [9.625, 4.988, 11.535], [5.81, 3.874, 10.851], [1.025, 2.388, 5.821], [9.637, 4.157, 6.569], [4.038, 8.484, 6.03], [7.383, 0.137, 8.445], [5.687, 0.768, 6.636], [4.98, 8.011, 10.883], [4.467, 4.493, 11.449], [10.385, 5.894, 10.404], [10.448, 8.305, 9.111], [4.535, 1.018, 9.747], [8.352, 4.364, 10.747], [1.365, 6.654, 7.759], [8.922, 6.267, 8.19], [8.411, 7.53, 10.59], [2.371, 7.817, 10.038], [2.509, 8.99, 6.136], [7.624, 2.842, 14.933], [2.26, 10.498, 5.611], [3.146, 1.001, 10.585], [4.19, 7.248, 8.407], [8.236, 1.189, 9.313], [9.948, 6.637, 5.844], [6.011, 10.142, 7.778], [7.526, 5.428, 6.15], [3.893, 7.222, 9.986], [5.747, 3.474, 6.551], [6.549, 9.555, 12.231], [4.978, 2.168, 7.091], [9.037, 5.985, 12.685], [4.854, 4.959, 12.938], [4.911, 2.234, 8.734], [9.001, 5.64, 6.698], [6.892, 7.194, 12.734], [5.216, 6.1, 6.511], [1.629, 1.094, 8.035], [0.814, 3.176, 13.594], [0.963, 3.523, 8.198], [5.633, 8.224, 12.369], [9.521, 7.0, 9.516], [6.856, 0.549, 11.765], [2.26, 2.154, 11.303], [8.462, 7.481, 12.243], [3.864, 5.72, 10.578], [3.21, 3.45, 11.414], [10.325, 2.348, 14.575], [6.573, 4.87, 8.604], [2.074, 9.091, 7.689], [9.354, 8.588, 12.947], [5.669, 1.055, 10.847], [6.746, 1.482, 13.058], [2.016, 0.844, 16.209], [7.151, 1.324, 14.624], [6.244, 4.941, 6.997], [4.938, 7.596, 7.039], [1.471, 7.997, 8.684], [6.199, 8.6, 7.311], [1.042, 6.544, 6.16], [1.518, 5.007, 5.876], [0.704, 3.779, 6.596], [0.483, 3.558, 19.353], [8.537, 1.199, 17.136], [6.293, 6.428, 22.806], [9.793, 3.905, 22.616], [2.828, 5.628, 19.871], [8.043, 5.313, 23.098], [8.039, 9.192, 24.552], [7.262, 8.108, 19.796], [6.293, 3.904, 22.615], [0.994, 5.094, 20.702], [2.793, 6.427, 22.808], [6.351, 2.545, 19.633], [4.542, 5.314, 23.098], [1.041, 0.065, 23.084], [8.046, 6.753, 24.618], [6.262, 5.387, 18.733], [9.792, 1.184, 22.798], [6.291, 6.9, 16.171], [4.503, 5.275, 20.973], [8.207, 0.101, 14.703], [0.768, 1.516, 18.946], [4.54, 9.193, 24.556], [4.543, 6.752, 24.622], [6.36, 10.329, 18.425], [6.29, 9.156, 22.603], [4.541, 3.939, 24.568], [9.793, 6.43, 22.796], [4.54, 1.497, 24.613], [9.793, 9.159, 22.601], [6.293, 7.902, 24.189], [6.293, 9.76, 20.363], [9.063, 4.964, 15.579], [2.793, 9.154, 22.602], [4.76, 6.096, 17.167], [9.903, 0.684, 20.345], [8.021, 0.12, 20.966], [4.451, 1.906, 17.975], [1.041, 5.313, 23.097], [9.793, 7.901, 24.184], [1.043, 3.939, 24.569], [1.042, 1.496, 24.615], [1.817, 7.452, 20.154], [2.793, 7.902, 24.189], [2.792, 1.18, 22.797], [4.748, 8.425, 20.742], [9.227, 3.115, 16.279], [9.792, 2.646, 24.196], [6.292, 2.646, 24.195], [7.583, 3.512, 17.511], [0.964, 10.464, 17.66], [8.041, 3.939, 24.571], [4.282, 6.926, 18.942], [2.791, 3.903, 22.613], [1.793, 4.166, 14.414], [4.568, 4.611, 15.797], [4.541, 0.064, 23.083], [1.038, 6.752, 24.619], [6.292, 1.18, 22.8], [5.908, 6.626, 20.283], [2.812, 9.106, 20.416], [8.042, 1.497, 24.617], [7.773, 4.12, 19.47], [9.544, 4.935, 18.917], [5.96, 1.038, 15.725], [1.163, 10.374, 20.997], [1.041, 9.192, 24.555], [6.624, 1.697, 17.619], [8.042, 0.067, 23.083], [2.704, 3.358, 19.688], [0.508, 3.511, 17.26], [4.366, 2.278, 19.896], [2.792, 2.646, 24.193], [9.447, 7.398, 17.999], [10.318, 10.324, 14.154], [4.154, 9.625, 16.258], [3.38, 7.16, 16.058], [9.732, 7.062, 20.164], [10.49, 9.359, 16.186], [9.814, 9.831, 18.923], [7.774, 5.59, 20.9], [8.263, 9.026, 17.258], [7.001, 5.229, 14.673], [3.33, 6.116, 14.112], [0.064, 3.958, 12.35], [9.296, 2.646, 20.086], [2.797, 3.075, 16.63], [0.537, 6.29, 16.575], [4.434, 0.441, 20.736], [4.512, 8.122, 13.493], [2.546, 9.622, 18.463], [2.674, 5.186, 17.919]]}, "structure_after_r2SCAN": {"cell_angstrom": [10.5, 10.5, 30.0], "elements": "O O Si O Si O O O O O Si Si O O O O O O O Si O O Si O O O O O Si O O O O Si O Si O Si O O Si O O O Si O O O Si O Si Si Si Si Si O O O O O O O O O Si Si Si Si O Si O Si Hf O O O Hf Hf O O O O O O Hf Hf O O O O O O O O O O O O O O O Hf Hf O O Hf Hf O O Hf Hf O O O Hf O O Hf Hf Hf O Hf O O O O O Hf O O Hf Hf O Hf O O O O Hf Hf O O Hf Hf O La Ba O La O O O La La La O O La Ba O O O O", "tags": "0001001101111000001110110011010100000101011001001011111111001111100000001122122121212221211112212222221121111222212211221121211222112111121211121111111111111111111", "positions_angstrom": [[3.497, 2.172, 6.476], [4.709, 10.22, 8.803], [0.591, 2.062, 8.838], [7.438, 2.574, 9.247], [2.102, 1.363, 6.486], [1.678, 7.81, 5.378], [0.907, 2.165, 10.402], [1.622, 1.993, 12.823], [9.574, 1.588, 8.494], [8.274, 0.718, 10.894], [7.024, 3.972, 9.869], [9.592, 5.043, 11.515], [5.758, 3.896, 10.841], [1.025, 2.388, 5.821], [9.637, 4.157, 6.569], [4.038, 8.484, 6.03], [7.383, 0.137, 8.445], [5.687, 0.768, 6.636], [5.031, 8.049, 10.819], [4.437, 4.546, 11.465], [10.372, 5.92, 10.375], [10.448, 8.305, 9.111], [4.524, 1.02, 9.744], [8.302, 4.429, 10.756], [1.365, 6.654, 7.759], [8.922, 6.267, 8.19], [8.39, 7.579, 10.561], [2.385, 7.867, 10.028], [2.509, 8.99, 6.136], [7.572, 3.09, 14.742], [2.26, 10.498, 5.611], [3.157, 1.025, 10.622], [4.19, 7.248, 8.407], [8.236, 1.189, 9.313], [9.948, 6.637, 5.844], [6.011, 10.142, 7.778], [7.526, 5.428, 6.15], [3.904, 7.255, 9.984], [5.747, 3.474, 6.551], [6.562, 9.615, 12.233], [4.978, 2.168, 7.091], [9.068, 6.078, 12.65], [4.803, 5.062, 12.932], [4.911, 2.234, 8.734], [9.001, 5.64, 6.698], [6.886, 7.258, 12.714], [5.216, 6.1, 6.511], [1.629, 1.094, 8.035], [0.776, 3.279, 13.552], [0.963, 3.523, 8.198], [5.64, 8.29, 12.321], [9.502, 7.022, 9.509], [6.857, 0.603, 11.753], [2.254, 2.19, 11.316], [8.457, 7.553, 12.219], [3.834, 5.762, 10.573], [3.187, 3.492, 11.408], [10.228, 2.528, 14.522], [6.573, 4.87, 8.604], [2.074, 9.091, 7.689], [9.324, 8.683, 12.913], [5.697, 1.042, 10.782], [6.654, 1.615, 12.966], [1.835, 1.132, 16.114], [7.057, 1.572, 14.54], [6.244, 4.941, 6.997], [4.938, 7.596, 7.039], [1.471, 7.997, 8.684], [6.199, 8.6, 7.311], [1.042, 6.544, 6.16], [1.518, 5.007, 5.876], [0.704, 3.779, 6.596], [0.251, 3.841, 19.258], [8.37, 1.527, 17.059], [6.06, 6.657, 22.639], [9.56, 4.134, 22.45], [2.606, 5.921, 19.732], [7.81, 5.542, 22.932], [7.806, 9.421, 24.385], [7.027, 8.391, 19.679], [6.06, 4.133, 22.448], [0.792, 5.365, 20.594], [2.56, 6.657, 22.641], [6.165, 2.881, 19.494], [4.309, 5.543, 22.931], [0.808, 0.294, 22.917], [7.813, 6.982, 24.452], [6.034, 5.709, 18.604], [9.559, 1.414, 22.631], [6.122, 7.33, 16.155], [4.286, 5.494, 20.801], [8.092, 0.33, 14.66], [0.554, 1.796, 18.841], [4.307, 9.422, 24.389], [4.31, 6.981, 24.454], [6.162, 10.602, 18.259], [6.057, 9.385, 22.436], [4.308, 4.168, 24.4], [9.56, 6.66, 22.63], [4.307, 1.726, 24.446], [9.56, 9.388, 22.434], [6.06, 8.132, 24.022], [6.056, 10.049, 20.209], [8.939, 5.235, 15.5], [2.56, 9.383, 22.435], [4.569, 6.477, 17.094], [9.663, 0.959, 20.192], [7.788, 0.387, 20.801], [4.282, 2.2, 17.899], [0.808, 5.542, 22.93], [9.56, 8.13, 24.016], [0.81, 4.168, 24.402], [0.809, 1.726, 24.448], [1.56, 7.736, 19.974], [2.56, 8.131, 24.022], [2.558, 1.409, 22.63], [4.522, 8.73, 20.622], [9.092, 3.381, 16.173], [9.559, 2.876, 24.029], [6.059, 2.875, 24.028], [7.367, 3.85, 17.307], [0.777, 10.752, 17.556], [7.808, 4.168, 24.404], [4.049, 7.254, 18.866], [2.558, 4.133, 22.446], [1.739, 4.299, 14.341], [4.479, 4.975, 15.737], [4.308, 0.293, 22.916], [0.804, 6.981, 24.452], [6.059, 1.409, 22.633], [5.689, 6.923, 20.195], [2.577, 9.37, 20.272], [7.809, 1.726, 24.45], [7.578, 4.456, 19.288], [9.364, 5.24, 18.791], [5.837, 1.37, 15.621], [0.927, 10.613, 20.831], [0.808, 9.421, 24.388], [6.447, 2.009, 17.532], [7.809, 0.296, 22.916], [2.5, 3.658, 19.463], [0.336, 3.803, 17.171], [4.186, 2.632, 19.815], [2.559, 2.875, 24.026], [9.155, 7.66, 17.847], [10.237, 10.53, 14.084], [4.003, 9.97, 16.206], [3.196, 7.493, 15.916], [9.487, 7.432, 20.038], [10.374, 9.58, 16.087], [9.615, 10.084, 18.793], [7.561, 5.882, 20.75], [8.014, 9.31, 17.087], [6.824, 5.472, 14.75], [3.217, 6.301, 14.047], [0.044, 3.997, 12.271], [9.035, 2.928, 19.897], [2.634, 3.38, 16.62], [0.355, 6.62, 16.508], [4.225, 0.769, 20.571], [4.467, 8.231, 13.382], [2.361, 9.91, 18.329], [2.509, 5.542, 17.766]]}, "run_times": ["melt and quench of 2 cells with the learned potential PET-MAD, 64 runs (163 atoms): 2,052 to 6,384 s each on 4 vCPUs (AMD EPYC, Intel Xeon).", "r²SCAN relaxation, 128 runs (163 atoms): 150 to 1,364 s each on 16 vCPUs (AMD EPYC, Intel Xeon).", "HSE06 single point, 4 runs (163 atoms): 572 to 714 s each on 16 vCPUs (AMD EPYC)."]}